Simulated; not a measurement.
{"formula": "MnCN2", "space_group": "R-3m", "property": "refractive index and optical absorption", "method": {"name": "r²SCAN by independent particles, moved to HSE06's gap, without excitons, local fields, phonons or spin–orbit coupling", "program": "dft", "known_error": "We have no test on magnets, and in our tests on 54 other crystals with direct gaps over 1.2 eV, it missed the refractive index measured below the gap by 3% on average."}, "notes": ["In a magnet one shift for all transitions is crude, and those within an ion's own shell, which colour many such crystals, are missing.", "The onsets share the error of HSE06's gap. We have no test on such magnets, and in our tests on 44 magnetic insulators of 3d metals HSE06 missed the measured gap by 0.7 eV on average.", "The remaining notes are on the crystal's structure and ground state.", "A real form can lie above another if it is made at high pressure or temperature. DFT can also misrank two forms, as r²SCAN puts rutile above anatase, and hcp Co above bcc.", "r²SCAN can choose the wrong magnetic order, or give one to a crystal that really has none."], "caution": "The crystal's structure or ground state is in some doubt; see the notes after the results.", "structure": {"cell": {"a": 3.325, "c": 14.279}, "sites": [["Mn", "3a", 0, 0, 0], ["C", "3b", 0, 0, 0.5], ["N", "6c", 0, 0, 0.4139]], "relaxed_in": "r²SCAN", "starting_structure": "a measured one from the Crystallography Open Database"}, "values": {"refractive_index_at_long_wavelengths": 2.15, "electronic_permittivity": 4.61, "refractive_index_at_589_nm": 2.22, "refractive_index_at_589_nm_by_polarisation": {"across c": 1.89, "along c": 2.78}, "birefringence_at_long_wavelengths": 0.803, "birefringence_at_589_nm": 0.896, "abbe_number": 20, "onset_of_direct_absorption_at_1_per_μm_eV": 3.86, "onset_above_band_gap_eV": 0.54, "onset_of_direct_absorption_at_10_per_μm_eV": 4.31, "direct_absorption_at_589_nm_per_μm": 0, "efficiency_of_an_ideal_solar_cell_0.5_μm_thick_by_direct_absorption_percent": 0.1}, "ground_state": {"method": "r²SCAN", "program": "dft", "energy_above_hull_meV_per_atom": 6, "magnetic_order": "antiferromagnetic"}, "notes_on_the_results": {"notes": ["Every transition is moved up by 1.46 eV, which makes the least direct gap 3.83 eV, as in HSE06. The band gap in HSE06 is 3.33 eV, and without phonons nothing is absorbed between the two.", "The transition across r²SCAN's least direct gap is forbidden or nearly so: its Kane energy 2|p|²/m is under 0.01 eV. The first transition at that point whose mean Kane energy is 1 eV or more lies 1.76 eV higher.", "Up to 11 eV, the mean ε₂, smoothed, has peaks of 7.4 at 5.3 eV, 5.9 at 7.1 eV and 5.3 at 7.9 eV.", "The remaining notes are on the crystal's structure and ground state.", "The crystal lies 6 meV per atom above another structure of this formula, one from our own calculations in space group P6_3/mmc.", "Without a U, the gap in r²SCAN of a compound with moments on an open d shell can be several times too narrow."]}, "run_times": {"this_property": ["HSE06 single point with band energies (8 atoms, 100 k-points, bands at 5 k-points, spin-polarised): 10 s on 16 vCPUs (AMD EPYC).", "r²SCAN single point with independent-particle optics, 2 runs (8 atoms, 432 k-points, spin-polarised): 13 s (1 k-point for the optics, 22 empty bands) and 3.0 min (32 empty bands) on 4 vCPUs (AMD EPYC).", "Together these used 16 vCPU-minutes."]}}